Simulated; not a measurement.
{"formula": "La2NiO4", "space_group": "Cmce", "property": "altermagnetism and spin splitting", "method": {"name": "r²SCAN+U (U = 2.4 eV on Ni)", "program": "dft", "known_error": "Its classing of a given order agreed with a second analysis for all 137 antiferromagnets in our tests, and r²SCAN overstated the largest splitting by 40% in the one metal that we set against photoemission (Yang et al., arXiv:2405.12575)."}, "notes": ["These values belong to the calculated collinear order, which may well not be the real one, and another order would have others.", "In the calculated order, spins are opposed in all of the Ni–Ni pairs at 3.92 Å and in none at 5.48 Å. The real crystal's pattern can be another.", "A mean splitting is over a k-mesh with points where symmetry allows no splitting, which in our tests made it typically 5% too low, and can hide most of a small one.", "The remaining notes are on the crystal's structure and ground state.", "In our tests on oxides of divalent Mn or Ni, the gap in r²SCAN with a U was mostly too narrow, by up to 1.8 eV.", "r²SCAN+U can choose the wrong magnetic order, or give one to a crystal that really has none."], "structure": {"cell": {"a": 5.475, "b": 12.445, "c": 5.609}, "sites": [["La", "8f", 0, 0.1366, 0.4873], ["Ni", "4a", 0, 0, 0], ["O", "8e", 0.25, 0.4866, 0.25], ["O", "8f", 0, 0.1778, 0.0526]], "relaxed_in": "r²SCAN+U (U = 2.4 eV on Ni)", "starting_structure": "a measured one from the Crystallography Open Database"}, "values": {"is_altermagnet": true, "largest_spin_moment_within_a_sphere_μB": 1.61, "wave_type": "d", "mean_splitting_in_the_top_1_eV_of_filled_states_eV": 0.015, "mean_splitting_in_the_bottom_1_eV_of_empty_states_eV": 0.01, "largest_splitting_in_those_filled_states_eV": 0.138, "is_clearly_below_other_sorts_of_order": false, "best_other_order_less_best_altermagnet_meV_per_magnetic_atom": -0.2}, "measured": ["Measured: ordered moment 1.7 μB (for Ni, roughly, by neutron diffraction)."], "ground_state": {"method": "r²SCAN+U", "program": "dft", "energy_above_hull_meV_per_atom": 10, "magnetic_order": "antiferromagnetic"}, "notes_on_the_results": {"notes": ["It is an altermagnet, of d-wave type. No translation or inversion takes one spin's atoms to the other's, but a twofold rotation does. So the two spins' bands are split, with a sign that changes across two surfaces through Γ. Of the orders that were searched, the best that isn't an altermagnet lies within 0.5 meV per Ni of it, which is too close to rank. That compares the best order of each sort on the structure and k-points of the search's rougher runs, and so leaves out what each gains by relaxing. Some planes of its magnetic atoms lie 6.2 Å apart, and with the spins reversed in every other period across those it would be no altermagnet. With no atom moved, that order lies within 0.5 meV per Ni of it, which is too close to rank. The energy that is given for the best other order counts that one too.", "The splittings leave out spin–orbit coupling, and are between each band and the same band of the other spin at its k-point. The largest splitting found in the top 1 eV of the filled states is 0.14 eV, between −1.06 and −0.92 eV from the valence top, at a point near k = (0.17, 0.5, 0.33). Bands are paired in order of energy, which understates a splitting where they cross. Here k is in the reciprocal axes of the conventional cell."]}, "run_times": {"this_property": ["r²SCAN+U single point (14 atoms, 48 k-points, spin-polarised): 38 s on 4 vCPUs (Intel Xeon).", "r²SCAN+U single point (28 atoms, 24 k-points, spin-polarised): 14 s on 16 vCPUs (AMD EPYC).", "Together these used 6.3 vCPU-minutes."]}}